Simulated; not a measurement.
{"formula": "Nb6SnSb", "space_group": "Pm-3", "property": "orbital make-up of the electronic states", "method": {"name": "r²SCAN, with Löwdin's projections of the states", "program": "our DFT code", "known_error": "In our tests on 61 crystals, our DFT code and VASP agreed within 0.05 eV on a centre and 1 point on a share nine times in ten, but another choice of orbitals often changes a share by 10 to 60% of itself, and typically moves a centre by 0.1 eV, or by 0.3 for an early metal's d and 0.7 for a metal's p."}, "notes": ["Our DFT code projects the states on free atoms' orbitals, made orthogonal by Löwdin's method, and our own script averages over energy, so counts and shares are approximate.", "A shell's centre is the mean energy of the middle 80% of its filled states, over all its element's atoms, and its marks are the means around their 10% and 90% points. Its count includes its share of the bonds, so a formally empty shell has one too.", "Energies are from the Fermi level, and states are counted down to −17 eV. A shell may have gaps between its marks, so its centre is a mean and needn't be a level. Weight in a distant band can pull a mark far out, and the centre too.", "Densities of states are of both spins, and are converged to about 5%, except beside narrow peaks and in dips. Those at the Fermi level are averaged over about 0.1 eV, so beside a steep edge they take in its tail.", "The rest of the states lies in shells that aren't named, such as most elements' outer s, or in no orbital, as between the atoms. Most metals' empty p shells aren't projected on, so their neighbours' counts and shares take in part of that weight.", "These states are calculated without spin–orbit coupling, which would split Sb 5p and Sn 5p."], "values": {"filled_shells": {"Nb 4d": {"electrons_per_atom": 4.3, "centre_eV": -1.75, "lower_mark_eV": -4.3, "upper_mark_eV": -0.3}, "Sn 5s": {"electrons_per_atom": 1.2, "centre_eV": -8.33, "lower_mark_eV": -8.6, "upper_mark_eV": -5.8}, "Sn 5p": {"electrons_per_atom": 2.9, "centre_eV": -3.08, "lower_mark_eV": -4.8, "upper_mark_eV": -0.9}, "Sb 5s": {"electrons_per_atom": 1.3, "centre_eV": -10.54, "lower_mark_eV": -10.8, "upper_mark_eV": -7.8}, "Sb 5p": {"electrons_per_atom": 3.3, "centre_eV": -4.11, "lower_mark_eV": -5.2, "upper_mark_eV": -1.6}}, "states_at_the_fermi_level_per_eV_per_atom": 1.11, "mean_states_per_eV_per_atom_in_ranges_from_the_fermi_level": {"−1.5 to 0 eV": 1.09, "−0.3 to 0 eV": 1.57, "0 to 0.3 eV": 0.49, "0 to 1.5 eV": 0.45}, "shares_at_the_fermi_level_percent": {"Nb 4d": 86, "Sn 5p": 3, "Sb 5p": 2, "the rest": 9}, "states_at_the_fermi_level_per_eV_per_atom_of_its_element": {"Nb 4d": 1.28, "Sn 5s": 0.03, "Sn 5p": 0.26, "Sb 5s": 0.024, "Sb 5p": 0.15}}, "structure": {"cell": {"a": 5.293}, "sites": [["Nb", "6f", 0.253, 0, 0.5], ["Sn", "1a", 0, 0, 0], ["Sb", "1b", 0.5, 0.5, 0.5]], "relaxed_in": "r²SCAN", "starting_structure": "a calculated one, made by putting other elements into a structure from the Materials Project or the Crystallography Open Database and relaxing it with the learned potential PET-OMat"}, "ground_state": {"method": "r²SCAN", "program": "our DFT code", "energy_above_hull_meV_per_atom": 0, "magnetic_order": "none"}, "notes_on_the_results": {"notes": ["Within 1.5 eV of the Fermi level the density of states, per eV and atom and averaged over about 0.1 eV, is highest (1.54) at −0.20 eV. It stays above half of that from −0.88 to +0.08 eV. Within 1.5 eV of the Fermi level it is lowest (0.26) at +0.35 eV."]}, "run_times": {"this_property": ["Our DFT code, r²SCAN single point with density of states (8 atoms, 7×7×7 k-mesh, 13×13×13 k-mesh for the density of states): 28 s on 4 vCPUs (AMD EPYC)."]}}